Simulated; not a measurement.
{"formula": "Ni3SiS4", "space_group": "C2", "property": "electric field gradients and quadrupole couplings", "method": {"name": "r²SCAN", "program": "our DFT code", "known_error": "In our tests on 74 crystals, none a known magnet or with a U, 83 quadrupole couplings lay typically 10% from the measured ones, but small ones can be far off, and in four salts with nearly degenerate d orbitals Fe's Mössbauer splittings were mostly 1.6 to 3 times too large."}, "notes": ["The gradients are for atoms at rest. Vzz is the tensor's principal value of largest size. A coupling is the size of eQVzz/h, for the isotope's tabulated quadrupole moment Q (Stone, IAEA, INDC(NDS)-0833, 2021). A site's number counts its element's sites in the structure's order.", "The gradients are those of the magnetic state, whose order, uneven filling of the orbitals or slight distortion can give a site a gradient or an asymmetry that the structure's symmetry forbids. Where it makes a site's atoms differ, the largest is given. An NQR line leaves out the hyperfine field of that order, which would split it.", "The remaining notes are on the crystal's structure and ground state.", "Without a U, r²SCAN can turn an insulating sulfide or selenide with moments into a metal, as r²SCAN did GaV₄S₈ in our tests, though most such metals had no gap in HSE06 either.", "r²SCAN can give a metal moments that are too large, or that the real one lacks, and can choose the wrong order."], "caution": "Some of these results are doubtful; see the notes after them.", "values": {"sites": {"Ni1": {"Vzz_1e21_V_per_m2": -5.31, "asymmetry": 0.98, "isotope": "61Ni", "quadrupole_coupling_size_MHz": 20.8, "highest_NQR_line_MHz": 11.9}, "Ni2": {"Vzz_1e21_V_per_m2": 10.4, "asymmetry": 0.16, "isotope": "61Ni", "quadrupole_coupling_size_MHz": 40.7, "highest_NQR_line_MHz": 20.4}, "Si": {"Vzz_1e21_V_per_m2": -0.18, "asymmetry": 0.27}, "S1": {"Vzz_1e21_V_per_m2": 8.39, "asymmetry": 0.16, "Vzz_axis": "towards a neighbouring Si", "isotope": "33S", "quadrupole_coupling_size_MHz": 14.1, "highest_NQR_line_MHz": 7.07}, "S2": {"Vzz_1e21_V_per_m2": 8.41, "asymmetry": 0.12, "Vzz_axis": "towards a neighbouring Si", "isotope": "33S", "quadrupole_coupling_size_MHz": 14.1, "highest_NQR_line_MHz": 7.07}}}, "structure": {"cell": {"a": 11.223, "b": 5.05, "c": 5.179, "beta": 114.81}, "sites": [["Ni", "2a", 0, 0, 0], ["Ni", "4c", 0.2498, 0.9662, 0.7604], ["Si", "2b", 0, 0.4954, 0.5], ["S", "4c", 0.1214, 0.2501, 0.8521], ["S", "4c", 0.1232, 0.7351, 0.3664]], "relaxed_in": "r²SCAN", "starting_structure": "a calculated one from the Open Quantum Materials Database"}, "ground_state": {"method": "r²SCAN", "program": "our DFT code", "energy_above_hull_meV_per_atom": 75, "magnetic_order": "antiferromagnetic"}, "notes_on_the_results": {"notes": ["By Löwdin's projections, S1's p orbital along the axis of Vzz holds 1.41 electrons, and the two across it 1.67 each on average; S2's p orbital along the axis of Vzz holds 1.39 electrons, and the two across it 1.67 each on average. These counts move charge from anions to cations, so they compare only between sites with like neighbours, and to about 0.03 electron. In our tests such counts followed large changes of a gradient, but not always those of about 10%.", "The gradient at Ni1 and Ni2 is less sure than the known error says. In our repeats of gradients over 0.3 × 10²¹ V/m² that passed our other checks, our DFT code's and VASP's sizes differed by over a quarter at 17 of 48 sites of Ni and 12 of 44 of Ir, against 4% of all others.", "At Ni1, Ni2 and Si, a coarser mesh of k-points may change the gradient by up to a quarter, or by 0.04 × 10²¹ V/m² where it is small.", "Where the asymmetry is near 1, Vzz's sign and axis say little.", "The remaining notes are on the crystal's structure and ground state.", "The crystal's relaxation began in space group I-42m with 8 atoms in the primitive cell, and didn't keep that symmetry.", "Against the structure on which the magnetic orders were first compared, the lowest one's relaxation strains the crystal by up to 3.1% and shifts atoms by up to 0.12 Å."]}, "run_times": {"this_property": ["Our DFT code, r²SCAN single point with electric field gradients, 2 runs (16 atoms, spin-polarised): 2.2 min (400 k-points) and 4.0 min (800 k-points) on 16 vCPUs (AMD EPYC).", "Our DFT code, r²SCAN single point (16 atoms, 500 k-points, spin-polarised): 2.6 min on 16 vCPUs (AMD EPYC).", "Together these used 2.4 vCPU-hours."]}}